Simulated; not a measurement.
{"formula": "Cu2FeSnS4", "space_group": "P-42m", "property": "orbital make-up of the electronic states", "method": {"name": "r²SCAN, with Löwdin's projections of the states", "program": "our DFT code", "known_error": "In our tests on 61 crystals, our DFT code and VASP agreed within 0.05 eV on a centre and 1 point on a share nine times in ten, but another choice of orbitals often changes a share by 10 to 60% of itself, and typically moves a centre by 0.1 eV, or by 0.3 for an early metal's d and 0.7 for a metal's p."}, "notes": ["Our DFT code projects the states on free atoms' orbitals, made orthogonal by Löwdin's method, and our own script averages over energy, so counts and shares are approximate.", "A shell's centre is the mean energy of the middle 80% of its filled states, over all its element's atoms, and its marks are the means around their 10% and 90% points. Its count includes its share of the bonds, so a formally empty shell has one too.", "Energies are from the Fermi level, and states are counted down to −12 eV, or −17 for Sn 5s, Sn 5p and S 3p. A shell may have gaps between its marks, so its centre is a mean and needn't be a level. Weight in a distant band can pull a mark far out, and the centre too.", "Densities of states are of both spins, and are converged to about 5%, except beside narrow peaks and in dips. Those at the Fermi level are averaged over about 0.1 eV, so beside a steep edge they take in its tail.", "The rest of the states lies in shells that aren't named, such as most elements' outer s, or in no orbital, as between the atoms. Most metals' empty p shells aren't projected on, so their neighbours' counts and shares take in part of that weight.", "These states are calculated without spin–orbit coupling, which would split Sn 5p.", "The remaining notes are on the crystal's structure and ground state.", "r²SCAN can give a metal moments that are too large, or that the real one lacks, and can choose the wrong order."], "caution": "The crystal's structure or ground state is in some doubt; see the notes after the results.", "structure": {"cell": {"a": 5.442, "c": 5.313}, "sites": [["Cu", "2e", 0.5, 0, 0], ["Fe", "1b", 0.5, 0.5, 0.5], ["Sn", "1c", 0, 0, 0.5], ["S", "4n", 0.2613, 0.2613, 0.2358]], "relaxed_in": "r²SCAN", "starting_structure": "a calculated one from the Materials Project"}, "values": {"filled_shells": {"Cu 3d": {"electrons_per_atom": 9.7, "centre_eV": -2.24, "lower_mark_eV": -4.4, "upper_mark_eV": -1.1}, "Fe 3d": {"electrons_per_atom": 6.4, "centre_eV": -3.27, "lower_mark_eV": -5.4, "upper_mark_eV": -0.6}, "Sn 5s": {"electrons_per_atom": 1.3, "centre_eV": -8.96, "lower_mark_eV": -14.9, "upper_mark_eV": -3.4}, "Sn 5p": {"electrons_per_atom": 1.9, "centre_eV": null, "lower_mark_eV": null, "upper_mark_eV": -2.1}, "S 3p": {"electrons_per_atom": 4.8, "centre_eV": -4.44, "lower_mark_eV": -6.4, "upper_mark_eV": -1.3}}, "states_at_the_fermi_level_per_eV_per_atom": 0.013, "mean_states_per_eV_per_atom_in_ranges_from_the_fermi_level": {"−1.5 to 0 eV": 0.67, "−0.3 to 0 eV": 0.091, "0 to 0.3 eV": 0.011, "0 to 1.5 eV": 0.32}, "shares_at_the_fermi_level_percent": {"Fe 3d": 62, "S 3p": 15, "Cu 3d": 8, "Sn 5s": 6, "Sn 5p": 3, "the rest": 6}, "states_at_the_fermi_level_per_eV_per_atom_of_its_element": {"Cu 3d": 0.004, "Fe 3d": 0.063, "Sn 5s": 0.006, "Sn 5p": 0.003, "S 3p": 0.004}}, "ground_state": {"method": "r²SCAN", "program": "our DFT code", "energy_above_hull_meV_per_atom": 19, "magnetic_order": "antiferromagnetic"}, "notes_on_the_results": {"notes": ["Part of Sn 5p lies far down, among the s bands, which pull its lower mark down to −14.2 eV, and can pull its centre too, which comes out at −6.74 eV, so neither is given as a value.", "Within 1.5 eV of the Fermi level the density of states, per eV and atom and averaged over about 0.1 eV, is highest (1.16) at the lower end of that range. Within 1.5 eV of the Fermi level it is lowest (0.008) at +0.05 eV.", "The remaining notes are on the crystal's structure and ground state.", "The ground state's bands, in r²SCAN, touch or overlap only slightly, and that functional can close a real gap."]}, "run_times": {"this_property": ["Our DFT code, r²SCAN single point with density of states (16 atoms, 96 k-points, 1,053-point k-mesh for the density of states, spin-polarised): 38 s on 16 vCPUs (AMD EPYC)."]}}